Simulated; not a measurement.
{"material": "amorphous Si₄₂Ge₂₇Se₂₆Te₅", "nominal_atomic_percent": {"Ge": 27.0, "Se": 26.0, "Si": 42.0, "Te": 5.0}, "how_its_cells_were_made": "A learned potential (a NEP) cooled 6 melts of about 100 atoms (starting temperature 1200 K) at 0.7 K/ps, under 0.3 GPa, and another, PET-MAD, annealed them. VASP, in r²SCAN+rVV10 without spin, then relaxed each glass's atoms and volume at 0 K. The melts were cooled under a load, which was chosen to bring six trial glasses near their measured densities. So fast a quench leaves more disorder than a real glass has, and the composition may really crystallise or unmix.", "cell": "Number 2 of 6. One cell's values scatter about the glass's.", "atoms_in_the_cell": {"Ge": 27, "Se": 26, "Si": 42, "Te": 5}, "structure": {"method": "A learned potential's quench, last relaxed in r²SCAN+rVV10 by our DFT code.", "cubic_cell_side_angstrom": 13.534, "positions_angstrom": {"Ge": [[7.71, 11.16, 9.54], [13.35, 13.35, 4.72], [7.47, 12.8, 2.67], [10.58, 3.04, 4.69], [8.43, 12.53, 0.41], [2.61, 12.16, 6.71], [9.52, 12.55, 4.05], [4.97, 5.97, 11.84], [13.38, 2.46, 7.69], [9.05, 2.27, 12.37], [13.36, 9.65, 7.16], [8.77, 5.86, 10.57], [0.57, 8.67, 9.33], [12.65, 6.12, 12.02], [6.56, 6.69, 10.08], [11.32, 3.66, 7.09], [4.22, 9.09, 9.08], [8.72, 6.57, 13.0], [12.84, 0.13, 7.12], [11.36, 0.72, 3.58], [3.93, 13.0, 9.81], [2.87, 8.09, 5.78], [11.84, 5.67, 8.41], [0.54, 12.02, 12.31], [2.45, 9.35, 10.7], [10.74, 9.21, 9.72], [12.52, 8.46, 11.17]], "Se": [[0.96, 8.8, 0.9], [6.76, 1.5, 9.68], [4.03, 1.23, 1.09], [12.54, 7.88, 5.59], [1.36, 4.72, 5.23], [4.11, 7.18, 3.44], [5.83, 10.92, 6.38], [10.0, 10.14, 4.26], [11.75, 4.79, 3.53], [1.54, 1.42, 4.21], [9.62, 2.62, 8.51], [8.79, 7.58, 6.9], [0.97, 12.54, 8.45], [5.14, 0.3, 4.5], [3.75, 2.29, 7.17], [0.52, 13.41, 0.75], [3.26, 2.61, 11.49], [11.06, 6.32, 0.44], [4.31, 3.79, 3.79], [7.13, 3.31, 6.19], [12.57, 2.94, 0.43], [7.24, 8.71, 2.23], [7.86, 5.51, 3.33], [5.91, 5.85, 7.93], [8.93, 13.25, 6.41], [1.7, 4.96, 1.28]], "Si": [[8.17, 3.35, 4.31], [7.93, 11.21, 7.17], [3.19, 0.72, 5.6], [9.64, 10.87, 10.94], [0.56, 6.5, 8.41], [6.4, 9.14, 10.08], [6.48, 12.99, 12.65], [6.76, 1.69, 11.98], [10.73, 12.88, 8.05], [11.25, 10.57, 7.77], [4.28, 11.29, 8.13], [4.74, 11.46, 13.07], [3.91, 7.01, 7.85], [11.93, 4.42, 10.48], [1.65, 10.29, 5.69], [9.55, 9.73, 6.45], [4.97, 8.58, 1.81], [13.12, 9.9, 12.99], [2.97, 4.85, 11.08], [2.46, 5.3, 8.8], [11.96, 0.8, 1.09], [2.25, 8.04, 12.7], [4.92, 2.69, 13.08], [5.44, 4.81, 0.35], [4.48, 7.92, 13.13], [2.88, 11.61, 11.51], [10.96, 4.14, 1.51], [7.7, 1.75, 2.63], [9.98, 7.15, 8.85], [3.86, 5.23, 2.06], [5.92, 9.52, 12.31], [7.81, 8.79, 13.53], [9.29, 10.49, 13.21], [0.91, 6.78, 6.13], [5.32, 1.95, 2.85], [10.24, 0.29, 13.03], [1.9, 3.62, 7.22], [9.75, 3.68, 10.55], [8.85, 3.13, 1.03], [7.64, 5.07, 1.09], [1.49, 5.84, 12.65], [6.26, 12.86, 10.36]], "Te": [[11.47, 12.77, 10.95], [11.33, 10.43, 1.12], [13.48, 2.43, 10.33], [4.03, 10.91, 1.94], [0.37, 11.02, 3.67]]}}, "density": {"method": "The volume that VASP's r²SCAN+rVV10 gave after the learned potential's quench.", "known_error": "It was about 4% under the measured density in 32 chalcogenide glasses and films.", "g_per_cm3": 3.91}, "thermal_conductivity": {"method": "Calculated by the harmonic theory of Allen and Feldman, in r²SCAN+rVV10 without spin, by our plane-wave PAW DFT code. That relaxed the cell's atoms again at its volume, to 0.003 eV/Å, and found its force constants by perturbation theory, at 300 eV and Γ. They were interpolated to 4×4×4 wavevectors. The long-ranged forces of the Born charges are left out in this cell, where the filled and empty levels at that k-point, which may be a defect's, lie within 0.5 eV, and the levels there are smeared by 0.05 eV. A mode's diffusivity sums its couplings to the others by the heat flux, and we gave that sum's delta function a Gaussian's standard deviation of 0.63 meV, which is four spacings of the lower half of the modes. The modes have Bose–Einstein statistics, and the structure is frozen at every temperature. Anharmonicity, the long free paths of sound waves, any electrons' heat and a film's interfaces are left out.", "known_error": "It usually reads low, and it failed its check on changes. For about 35 chalcogenide glasses and films at room temperature, it gave a median of about 0.75 of the measured value, and 0.6 to 1.15 for eight in ten. Most bulk selenides read about 0.7, as did Ge₂Sb₂Te₅, the best-measured film, while one laboratory's films and two Te-rich glasses mostly read high. It followed the changes among bulk Ge–Ga–Se glasses, but among like tellurides it did worse than assuming none. Other temperatures are unchecked, and many such glasses soften or crystallise below 600 K.", "at_300_k_w_per_m_k": 0.24, "along_x_y_and_z_at_300_k_w_per_m_k": [0.269, 0.243, 0.207], "by_temperature_w_per_m_k": {"100 K": 0.199, "150 K": 0.221, "200 K": 0.231, "250 K": 0.237, "300 K": 0.24, "400 K": 0.244, "500 K": 0.245, "600 K": 0.246}}, "run_times": ["r²SCAN+rVV10 relaxation, perturbation theory and Allen–Feldman sums in our DFT code (100 atoms): 611 s on 16 vCPUs (AMD EPYC)."]}